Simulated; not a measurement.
{"formula": "Ra2HOAt", "space_group": "C2/m", "property": "refractive index and optical absorption", "method": {"name": "r²SCAN+rVV10 by independent particles, moved to HSE06's gap, without excitons, local fields, phonons or spin–orbit coupling", "program": "dft", "known_error": "In our tests on 54 crystals with direct gaps over 1.2 eV, it missed the refractive index measured below the gap by 3% on average, while Abbe numbers were about a quarter too high, and absorption near the edge was often only half the measured."}, "notes": ["If p, d or f levels of At form a band edge, spin–orbit coupling mixes them, which can shrink the spread between polarisations.", "The onsets share the error of HSE06's gap. We have no test against measurement on compounds of Po or At, and in our tests on 56 of Tl, Pb or Bi, HSE06 without spin–orbit coupling missed the measured gap by 0.5 eV on average, and was usually too wide.", "Coordinates of k are in the reciprocal axes of the conventional cell.", "The remaining notes are on the crystal's structure and ground state.", "Nearly all the compounds of At and Ra from which the hull is built are copies of like elements' compounds, so a missing competing phase is likelier than usual.", "Spin–orbit coupling, left out unless a result names it, is strong in At. In our r²SCAN tests it raised four astatides' formation energies by 0.2 eV per At atom, lowered KAtF₄'s by as much, and narrowed the astatides' gaps by up to 0.9 eV.", "The gap in r²SCAN+rVV10 is typically 20 to 30% too narrow, by our tests."], "caution": "Some of these results are doubtful; see the notes after them.", "structure": {"cell": {"a": 14.638, "b": 4.487, "c": 10.971, "beta": 119}, "sites": [["Ra", "4i", 0.0395, 0, 0.3044], ["Ra", "4i", 0.3508, 0, 0.9445], ["O", "4i", 0.4667, 0, 0.825], ["H", "4i", 0.1488, 0, 0.9265], ["At", "4i", 0.3307, 0, 0.3615]], "relaxed_in": "r²SCAN+rVV10", "starting_structure": "a guess, made by putting other elements into another crystal's structure, with its cell estimated from like compounds, by learned potentials and a fit to DFT's volumes"}, "values": {"refractive_index_at_long_wavelengths": 2.0, "electronic_permittivity": 4.01, "refractive_index_at_589_nm": 2.07, "refractive_index_at_589_nm_by_polarisation": {"at 17° from a": 2.05, "at 46° from c": 2.08, "along b": 2.09}, "birefringence_at_long_wavelengths": 0.034, "birefringence_at_589_nm": 0.041, "abbe_number": 20, "onset_of_direct_absorption_at_1_per_μm_eV": 3.91, "onset_above_band_gap_eV": 0.29, "onset_of_direct_absorption_at_10_per_μm_eV": 4.16, "direct_absorption_at_589_nm_per_μm": 0, "efficiency_of_an_ideal_solar_cell_0.5_μm_thick_by_direct_absorption_percent": 0.2}, "ground_state": {"method": "r²SCAN+rVV10", "program": "dft", "energy_above_hull_meV_per_atom": 0, "magnetic_order": "none"}, "notes_on_the_results": {"notes": ["Every transition is moved up by 0.57 eV, which makes the least direct gap 3.77 eV, as in HSE06. The band gap in HSE06 is 3.62 eV, and without phonons nothing is absorbed between the two.", "The transition across r²SCAN+rVV10's least direct gap, at the zone-boundary point k = (0, 0, 0.5), is allowed: its Kane energy 2|p|²/m is 1.16 eV, as a mean over polarisations.", "Some polarisation reaches 1 per μm at 3.79 eV, and at 4.01 eV all of them do, a spread of 0.22 eV. The first polarisation lies nearly perpendicular to the ab plane and the last nearly perpendicular to the bc plane, 75° apart.", "Up to 11 eV, the mean ε₂, smoothed by 0.1 eV, has a peak of 6.1 at 6.5 eV.", "Spin–orbit coupling, which is left out, narrows the least direct gap by 0.46 eV, and may move the onsets by as much."]}, "run_times": {"this_property": ["HSE06 single point with band energies (10 atoms, 24 k-points, bands at 7 k-points): 49 s on 16 vCPUs (Intel Xeon).", "r²SCAN+rVV10 single point with independent-particle optics, 2 runs (10 atoms, 81 k-points): 1.7 min (1 k-point for the optics, 43 empty bands) and 19 min (75 empty bands, k·p interpolation between the k-points) on 4 vCPUs (Intel Xeon).", "Together these used 98 vCPU-minutes."]}}